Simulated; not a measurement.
{"what": "The least recoil energy that knocks TiO off a surface, as in sputtering and in the ion step of plasma atomic layer etching", "surface": "bare TiN(100), then modified (added O: 1 in the cell, or 1.4 per nm²)", "kick": "It's given to the group TiO, led by its Ti, along the outward normal. All its atoms get the same velocity, whereas a real collision usually hits one. Of a recoil of the Ti alone, only 75% would be the motion of the group as a whole, so its threshold could be quite different.", "series": "Other records change the material, its ending, the modifier, its coverage, the kicked atoms or the angle.", "method": "Born–Oppenheimer molecular dynamics in plane-wave PAW DFT, with r²SCAN in VASP, a cutoff of 400 eV and no dipole correction. It has a shifted 2×2 mesh, Gaussian smearing of 0.2 eV, whose free energy it follows, and the PAW files N, O and Ti_pv.", "search": "The kicked atoms are given one common velocity, and the rest start still, at 0 K. Velocity Verlet moves them on VASP's forces, with no thermostat and a time step that keeps each move under about 0.1 Å. As bonds stretch, the electrons are solved again from spin-polarised starts, and a lower state is taken. A trial near the threshold then goes back to about where that state became the lower. The energy that it still gains is added to the outward motion of the kicked atoms and their ligands. A trial ends once the leading atom has turned back, or has come clear, with whatever it carries, by 2.5 Å more than the covalent radii's sum and at least 4 Å, or by 0.8 Å less once it's over the whole slab and pulled by under 0.2 eV/Å. One that does neither in 1.6 ps or 700 steps, or that nears the slab's next image, counts as not leaving. One that is clear counts as leaving if it has energy to spare. That is its kinetic energy along the normal, less the binding that remains and the numerical drift of the total energy, of which a hot molecule, or one with atoms that weren't kicked, is charged only its rise's share. The binding comes from the slab and the fragment calculated apart, each neutral and as it stands. Kicks are tried until one that takes it off and one that doesn't lie within 6%. That assumes that a stronger kick never does less, which can fail where the atom runs into others or can take them with it. Where that seemed likely, a weaker kick was tried too.", "limits": "This is one site and one direction, and counts only the first flight. What leaves is taken to be neutral, and the electrons stay in their lowest state that was found. Their total spin is free to change, which a real flight may be too quick for, and would then cost more. There are no vibrations, which would spread the threshold, and no spin–orbit coupling, which would lower it for a heavy open-shell atom. It isn't the ion energy at which sputtering begins, since an ion passes on only part of its energy, and that has to be turned outwards.", "check_against_measurements": "Three thresholds in r²SCAN were checked against electron-beam damage. A threshold's largest part is the energy to free an atom, which was checked by 24 elements' cohesive energies, without zero-point or spin–orbit terms. In r²SCAN those are a mean of 0.36 eV (6%) off, and the differences between elements 0.51 eV (25%), of which 94% have the right sign. The three thresholds meet the marks that were set beforehand, and those differences miss theirs, of 20%. Neither check has a surface of this sort, so it's unchecked.", "slab": "Ti₃₂N₃₂O, over 71 Å². The slab was cut from the bulk crystal, with 4 atomic layers. The lowest 2 are held at the bulk's places. The modified layer is the lowest, in r²SCAN+rVV10 in our DFT code, of those that learned potentials proposed after 5,143 trial structures. A plasma leaves a layer that is less ordered, and often thicker. Its lattice is r²SCAN+rVV10's, from our DFT code. Its free atoms were relaxed in r²SCAN in VASP, to a largest force of 0.03 eV/Å.", "threshold_in_r²SCAN": {"eV": 7.69, "between_eV": [7.48, 7.891], "found": "as the middle of those two kicks, to within 2.7%", "the_Ti_leaves_just_above_it_as": "TiO", "ratio_to_the_frozen_removal_energy": 1.0}, "the_kicked_atoms": {"about": "In r²SCAN, before the kick. Bonds are judged by distance, up to 1.25 times the covalent radii's sum, but none is counted between a compound's cations, and only one for an H on a non-metal. Bader's charges scatter by about 0.1 e between like atoms.", "kicked_mass_Da": 63.9, "depth_of_the_Ti_under_the_highest_atom_Å": 1.66, "bonds_to_the_rest_Å": {"Ti–N": [2.19, 2.19, 2.19, 2.19, 2.67]}, "bonds_within_the_group_Å": {"Ti–O": [1.66]}, "Bader_charges_e": {"the_kicked_Ti": 1.94, "the_whole_group": 0.99, "mean_of_the_atoms_that_hold_it": {"N": -1.69}}}, "frozen_removal_energy": {"about": "The energy to take the kicked atoms far away with every atom frozen, theirs and the slab's, as single points on the r²SCAN structure. The slab and the free atoms are each neutral, and each the lowest that a few starting spins led to. The other methods start from r²SCAN's electronic states, and only rVV10 has long-range dispersion. Nothing relaxes, so it's more than a desorption energy.", "eV": {"r²SCAN": 7.71, "r²SCAN+rVV10": 8.02, "PBEsol": 8.21, "RPBE": 6.74}, "the_methods": "agree that it costs energy", "spread_eV": 1.47, "spread_%_of_r²SCAN's": 19.0, "moments_in_r²SCAN_μB": {"free TiO": 2, "the slab that is left": 0.0}}, "trials_in_r²SCAN": [{"kick_eV": 7.48, "outcome": "the Ti turned back", "after_fs": 301, "steps_calculated": 112, "highest_rise_of_the_group's_centre_Å": 3.19, "gained_by_changes_of_spin_state_eV": 0.03, "drift_of_the_total_energy_%_of_the_kick": -0.2}, {"kick_eV": 7.891, "outcome": "TiO leaves", "after_fs": 173, "steps_calculated": 67, "highest_rise_of_the_group's_centre_Å": 3.55, "kinetic_energy_along_the_normal_eV": 0.26, "binding_that_remains_eV": 0.23, "spare_eV": 0.05, "gained_by_changes_of_spin_state_eV": 0.03, "drift_of_the_total_energy_%_of_the_kick": -0.2}, {"kick_eV": 8.325, "outcome": "TiO leaves", "after_fs": 158, "steps_calculated": 62, "highest_rise_of_the_group's_centre_Å": 3.78, "kinetic_energy_along_the_normal_eV": 0.59, "binding_that_remains_eV": 0.22, "spare_eV": 0.43, "gained_by_changes_of_spin_state_eV": 0.03, "drift_of_the_total_energy_%_of_the_kick": -0.6}, {"kick_eV": 11.09, "outcome": "TiO leaves", "after_fs": 94, "steps_calculated": 43, "highest_rise_of_the_group's_centre_Å": 3.78, "kinetic_energy_along_the_normal_eV": 3.34, "binding_that_remains_eV": 0.22, "spare_eV": 3.14, "gained_by_changes_of_spin_state_eV": 0.08, "drift_of_the_total_energy_%_of_the_kick": -0.1}], "the_slowest_flight_that_left": {"about": "In r²SCAN, after the kick of 7.891 eV. The rise, the kinetic energy and the pull are along the normal, for the centre of mass of the kicked atoms with any ligands that hung on them, less any that have broken away. Their moment is that within the PAW spheres, which hold only part of it.", "columns": ["fs", "rise_Å", "kinetic_energy_eV", "the_cell's_potential_energy_eV", "pull_back_eV_per_Å", "moment_μB"], "rows": [[10.48, 0.5, 6.98, 0.87, 3.41, 0.0], [22.87, 1.02, 4.85, 2.82, 4.24, 0.52], [38.42, 1.55, 2.8, 4.63, 3.5, 0.8], [58.07, 2.03, 1.5, 5.99, 1.78, 1.0], [86.14, 2.54, 0.82, 6.81, 0.96, 1.1], [119.82, 3.01, 0.48, 6.85, 0.59, 1.13], [167.54, 3.5, 0.27, 7.15, 0.31, 1.13]], "hardest_pull_eV_per_Å": 4.56, "at_a_rise_of_Å": 0.94, "as_TiO_comes_clear": {"angle_from_the_normal_deg": 0, "kinetic_energy_of_its_sideways_motion_eV": 0.0, "kinetic_energy_of_its_rotation_and_vibration_eV": 0.0, "kinetic_energy_of_the_slab_eV": 0.4, "largest_move_of_an_atom_of_the_slab_Å": 0.15}}, "tests_of_the_method": {"The frozen removal energy in r²SCAN on a shifted 4×4 mesh": {"eV": 7.72, "difference_eV": 0.01, "difference_%": 0.1}}, "structure": {"about": "In Å, with atoms counted from 0.", "cell": [[8.449, 0.0, 0.0], [0.0, 8.449, 0.0], [0.0, 0.0, 22.5]], "symbols": ["Ti", "Ti", "Ti", "Ti", "Ti", "Ti", "Ti", "Ti", "N", "N", "N", "N", "N", "N", "N", "N", "Ti", "Ti", "Ti", "Ti", "Ti", "Ti", "Ti", "Ti", "N", "N", "N", "N", "N", "N", "N", "N", "Ti", "Ti", "Ti", "Ti", "Ti", "Ti", "Ti", "Ti", "N", "N", "N", "N", "N", "N", "N", "N", "Ti", "Ti", "Ti", "Ti", "Ti", "Ti", "Ti", "Ti", "N", "N", "N", "N", "N", "N", "N", "N", "O"], "positions": [[2.112, 4.224, 2.0], [4.224, 6.336, 2.0], [2.112, 0.0, 2.0], [4.224, 2.112, 2.0], [6.336, 4.224, 2.0], [0.0, 6.336, 2.0], [6.336, 0.0, 2.0], [0.0, 2.112, 2.0], [4.224, 4.224, 2.0], [6.336, 6.336, 2.0], [4.224, 0.0, 2.0], [6.336, 2.112, 2.0], [0.0, 4.224, 2.0], [2.112, 6.336, 2.0], [0.0, 0.0, 2.0], [2.112, 2.112, 2.0], [4.224, 4.224, 4.112], [6.336, 6.336, 4.112], [4.224, 0.0, 4.112], [6.336, 2.112, 4.112], [0.0, 4.224, 4.112], [2.112, 6.336, 4.112], [0.0, 0.0, 4.112], [2.112, 2.112, 4.112], [6.336, 4.224, 4.112], [0.0, 6.336, 4.112], [6.336, 0.0, 4.112], [0.0, 2.112, 4.112], [2.112, 4.224, 4.112], [4.224, 6.336, 4.112], [2.112, 0.0, 4.112], [4.224, 2.112, 4.112], [6.336, 4.224, 6.298], [0.0, 6.337, 6.298], [6.274, 0.0, 6.274], [0.0, 2.112, 6.298], [2.112, 4.224, 6.298], [4.224, 6.399, 6.274], [2.174, 0.0, 6.274], [4.224, 2.05, 6.274], [0.0, 4.224, 6.266], [2.111, 6.335, 6.264], [0.0, 0.0, 6.285], [2.111, 2.114, 6.264], [4.224, 4.225, 6.285], [6.338, 6.335, 6.264], [4.224, 0.0, 6.24], [6.338, 2.114, 6.264], [0.0, 4.224, 8.312], [2.109, 6.333, 8.302], [0.0, 0.0, 8.302], [2.109, 2.116, 8.302], [4.224, 4.224, 8.302], [6.34, 6.333, 8.302], [4.223, -0.001, 8.914], [6.34, 2.116, 8.302], [2.122, 4.224, 8.453], [4.224, 6.323, 8.395], [2.098, 0.0, 8.395], [4.224, 2.126, 8.396], [6.326, 4.224, 8.453], [0.0, 6.347, 8.453], [6.35, 0.0, 8.396], [0.0, 2.102, 8.453], [4.222, -0.002, 10.571]], "held_atoms": [0, 1, 2, 3, 4, 5, 6, 7, 8, 9, 10, 11, 12, 13, 14, 15, 16, 17, 18, 19, 20, 21, 22, 23, 24, 25, 26, 27, 28, 29, 30, 31], "kicked_atoms": [54, 64], "direction_of_the_kick": [0, 0, 1], "moves_of_over_0.2_Å_by_the_end_of_the_trial_at_7.891_eV": {"Ti 54": [0.0, 0.0, 3.56], "O 64": [0.0, 0.0, 3.53]}}, "run_times": ["r²SCAN relaxation in VASP (65 atoms): 868 s on 32 vCPUs (AMD EPYC).", "single point in VASP (r²SCAN), 7 runs (63 to 65 atoms): 274 to 723 s each on 32 vCPUs (AMD EPYC, Intel Xeon).", "single points of a free atom or molecule in VASP, in several spin states (r²SCAN), 4 runs (2 atoms): 115 to 246 s each on 16 vCPUs (AMD EPYC, Intel Xeon).", "a leg of a r²SCAN trajectory in VASP, 10 runs (65 atoms): 1,550 to 5,547 s each on 32 vCPUs (AMD EPYC, Intel Xeon).", "single points in VASP (r²SCAN, r²SCAN+rVV10, PBEsol, RPBE), 2 runs (63 to 65 atoms): 256 to 431 s each on 32 vCPUs (AMD EPYC).", "single points of a free atom or molecule in VASP, in several spin states (r²SCAN, r²SCAN+rVV10, PBEsol, RPBE) (2 atoms): 221 s on 16 vCPUs (AMD EPYC).", "r²SCAN single point in VASP, with Bader's charges by critic2 (65 atoms): 249 s on 32 vCPUs (AMD EPYC)."]}